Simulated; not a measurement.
{"series": "cyclo[CH2CH2CH2CH2CH]* → cyclo[CH2CH2CH2CHCH]* + H*, on the clean faces of conductors", "what_changes": "the face", "about": "These values are gathered from the members' own records, and the series may have further members that aren't given here. A pair of members is compared in the methods that have both. The methods disagree on it if two put it in opposite orders, each by more than any stated margin, and it's otherwise too close to tell if one is within that margin. Signs are counted likewise. A percentage is null where the mean size is within the margin. Agreement between methods doesn't show that they're right.", "quantities": [{"quantity": "the reaction's energy, in eV", "methods_and_checks": ["Plane-wave PAW DFT. rev-vdW-DF2 made the structures and vibrations, from starts that learned potentials proposed, and r²SCAN+rVV10, optB88-vdW and RPBE are single points on those structures. optB88-vdW is close kin to rev-vdW-DF2, so their agreement shows little, and RPBE has no dispersion, so it binds large fragments too weakly. A star marks what is adsorbed. Each fragment is alone in its cell on a clean face, where a film that grows is crowded and rough. Energies are electronic, with no zero-point energy unless they say so. Against 9 binding energies of H, O and small molecules on Ru, Rh and Ir, derived from measurements, the mean absolute error was 0.33 eV (29% of the mean size) in rev-vdW-DF2, 0.49 (43%) in r²SCAN+rVV10, 0.33 (29%) in optB88-vdW and 0.29 (25%) in RPBE. In rev-vdW-DF2, all of them were too strong. RPBE's error is mostly that of NH₃ and two alkanes, which it binds too weakly or not at all. In rev-vdW-DF2, 7 differences between them of over 0.2 eV (0.61 on average) were 25% off, and 100% had the right sign. So rev-vdW-DF2 missed our pass mark (0.2 eV and 25%, with differences under 50% off and 85% right in sign). Trends between faces are barely tested. No measured case had a halogen, a precursor or a large ligand, or was on Mo or a compound."], "members": [{"member": "Al₃Sc(111)", "rev-vdW-DF2": -0.01, "r²SCAN+rVV10": -0.06, "optB88-vdW": -0.02, "RPBE": 0.23}, {"member": "Al₃Ta(110)", "rev-vdW-DF2": 0.71, "r²SCAN+rVV10": 0.81, "optB88-vdW": 0.69, "RPBE": 0.82}, {"member": "Al₃Ti(110)", "rev-vdW-DF2": 0.37, "r²SCAN+rVV10": 0.36, "optB88-vdW": 0.4, "RPBE": 0.41}, {"member": "C49-TiSi₂(021)", "rev-vdW-DF2": 0.15, "r²SCAN+rVV10": 0.06, "optB88-vdW": 0.2, "RPBE": 0.28}, {"member": "C54-TiSi₂(111)", "rev-vdW-DF2": 0.39, "r²SCAN+rVV10": 0.41, "optB88-vdW": 0.41, "RPBE": 0.69}, {"member": "C54-TiSi₂(131)", "rev-vdW-DF2": 0.27, "r²SCAN+rVV10": 0.3, "optB88-vdW": 0.28, "RPBE": 0.24}, {"member": "Co(0001)", "rev-vdW-DF2": -0.4, "r²SCAN+rVV10": -0.38, "optB88-vdW": -0.36, "RPBE": -0.3}, {"member": "CoAl(110)", "rev-vdW-DF2": -0.86, "r²SCAN+rVV10": -0.93, "optB88-vdW": -0.84, "RPBE": -0.79}, {"member": "CoSi(100)", "rev-vdW-DF2": -0.03, "r²SCAN+rVV10": 0.03, "optB88-vdW": 0.03, "RPBE": 0.01}, {"member": "CoSi₂(110)", "rev-vdW-DF2": -0.12, "r²SCAN+rVV10": -0.23, "optB88-vdW": -0.13, "RPBE": -0.13}, {"member": "CoSi₂(111)", "rev-vdW-DF2": 0.43, "r²SCAN+rVV10": 0.23, "optB88-vdW": 0.52, "RPBE": 0.59}, {"member": "CsCl-type RuSi(110)", "rev-vdW-DF2": -0.19, "r²SCAN+rVV10": -0.22, "optB88-vdW": 0.01, "RPBE": 0.09}, {"member": "Cu(111)", "rev-vdW-DF2": -0.15, "r²SCAN+rVV10": -0.26, "optB88-vdW": -0.11, "RPBE": -0.11}, {"member": "D0₂₃-ZrAl₃(110)", "rev-vdW-DF2": 0.02, "r²SCAN+rVV10": 0.05, "optB88-vdW": 0.0, "RPBE": 0.1}, {"member": "HfN(100)", "rev-vdW-DF2": 0.19, "r²SCAN+rVV10": -0.11, "optB88-vdW": 0.05, "RPBE": 0.28}, {"member": "HfSi(210)", "rev-vdW-DF2": 0.03, "r²SCAN+rVV10": 0.11, "optB88-vdW": -0.03, "RPBE": 0.01}, {"member": "Ir(100)", "rev-vdW-DF2": -0.69, "r²SCAN+rVV10": -0.79, "optB88-vdW": -0.6, "RPBE": -0.45}, {"member": "Ir(111)", "rev-vdW-DF2": -0.43, "r²SCAN+rVV10": -0.51, "optB88-vdW": -0.37, "RPBE": -0.3}, {"member": "Ir(211)", "rev-vdW-DF2": -0.89, "r²SCAN+rVV10": -0.96, "optB88-vdW": -0.9, "RPBE": -0.86}, {"member": "IrAl(110)", "rev-vdW-DF2": -0.78, "r²SCAN+rVV10": -0.96, "optB88-vdW": -0.66, "RPBE": -0.45}, {"member": "IrSi(011)", "rev-vdW-DF2": 0.35, "r²SCAN+rVV10": 0.25, "optB88-vdW": 0.42, "RPBE": 0.42}, {"member": "MnP-type RhSi(011)", "rev-vdW-DF2": 0.53, "r²SCAN+rVV10": 0.54, "optB88-vdW": 0.47, "RPBE": 0.54}, {"member": "Mo(110)", "rev-vdW-DF2": -0.63, "r²SCAN+rVV10": -0.69, "optB88-vdW": -0.59, "RPBE": -0.53}, {"member": "Mo(111)", "rev-vdW-DF2": -0.57, "r²SCAN+rVV10": -0.66, "optB88-vdW": -0.53, "RPBE": -0.36}, {"member": "Mo(321)", "rev-vdW-DF2": -0.41, "r²SCAN+rVV10": -0.5, "optB88-vdW": -0.41, "RPBE": -0.29}, {"member": "Mo₃Si(110)", "rev-vdW-DF2": 0.67, "r²SCAN+rVV10": 0.71, "optB88-vdW": 0.77, "RPBE": 0.84}, {"member": "Mo₅Si₃(110)", "rev-vdW-DF2": -0.58, "r²SCAN+rVV10": -0.65, "optB88-vdW": -0.54, "RPBE": -0.3}, {"member": "NbSi₂(10-12)", "rev-vdW-DF2": 0.19, "r²SCAN+rVV10": 0.15, "optB88-vdW": 0.23, "RPBE": 0.41}, {"member": "Ni(111)", "rev-vdW-DF2": -0.49, "r²SCAN+rVV10": -0.48, "optB88-vdW": -0.5, "RPBE": -0.39}, {"member": "NiAl(100)", "rev-vdW-DF2": -0.48, "r²SCAN+rVV10": -0.48, "optB88-vdW": -0.53, "RPBE": -0.27}, {"member": "NiAl(110)", "rev-vdW-DF2": -0.07, "r²SCAN+rVV10": -0.19, "optB88-vdW": 0.0, "RPBE": -0.17}, {"member": "NiSi(010)", "rev-vdW-DF2": -0.48, "r²SCAN+rVV10": -0.68, "optB88-vdW": -0.44, "RPBE": -0.25}, {"member": "NiSi(111)", "rev-vdW-DF2": -0.24, "r²SCAN+rVV10": -0.36, "optB88-vdW": -0.23, "RPBE": -0.03}, {"member": "NiSi₂(111)", "rev-vdW-DF2": 0.38, "r²SCAN+rVV10": 0.35, "optB88-vdW": 0.36, "RPBE": 0.49}, {"member": "Ni₂Al₃(10-11)", "rev-vdW-DF2": -0.25, "r²SCAN+rVV10": -0.23, "optB88-vdW": -0.31, "RPBE": -0.16}, {"member": "Pt(111)", "rev-vdW-DF2": -0.44, "r²SCAN+rVV10": -0.58, "optB88-vdW": -0.32, "RPBE": -0.24}, {"member": "PtSi(011)", "rev-vdW-DF2": -0.26, "r²SCAN+rVV10": -0.43, "optB88-vdW": -0.23, "RPBE": -0.24}, {"member": "Rh(100)", "rev-vdW-DF2": -0.51, "r²SCAN+rVV10": -0.67, "optB88-vdW": -0.39, "RPBE": -0.3}, {"member": "Rh(111)", "rev-vdW-DF2": -0.49, "r²SCAN+rVV10": -0.59, "optB88-vdW": -0.41, "RPBE": -0.32}, {"member": "Rh(211)", "rev-vdW-DF2": -0.53, "r²SCAN+rVV10": -0.58, "optB88-vdW": -0.55, "RPBE": -0.47}, {"member": "RhAl(110)", "rev-vdW-DF2": -0.65, "r²SCAN+rVV10": -0.78, "optB88-vdW": -0.54, "RPBE": -0.5}, {"member": "Ru(0001)", "rev-vdW-DF2": -0.58, "r²SCAN+rVV10": -0.63, "optB88-vdW": -0.53, "RPBE": -0.55}, {"member": "Ru(10-11)", "rev-vdW-DF2": -0.64, "r²SCAN+rVV10": -0.68, "optB88-vdW": -0.59, "RPBE": -0.6}, {"member": "Ru(10-15)", "rev-vdW-DF2": -0.54, "r²SCAN+rVV10": -0.62, "optB88-vdW": -0.52, "RPBE": -0.47}, {"member": "RuAl(100)", "rev-vdW-DF2": 0.3, "r²SCAN+rVV10": 0.57, "optB88-vdW": 0.22, "RPBE": 0.4}, {"member": "RuAl(110)", "rev-vdW-DF2": -0.45, "r²SCAN+rVV10": -0.46, "optB88-vdW": -0.44, "RPBE": -0.39}, {"member": "ScSi(010)", "rev-vdW-DF2": 0.39, "r²SCAN+rVV10": 0.41, "optB88-vdW": 0.33, "RPBE": 0.41}, {"member": "TaSi₂(10-12)", "rev-vdW-DF2": 0.25, "r²SCAN+rVV10": 0.18, "optB88-vdW": 0.28, "RPBE": 0.44}, {"member": "TiN(100)", "rev-vdW-DF2": 0.62, "r²SCAN+rVV10": 0.68, "optB88-vdW": 0.59, "RPBE": 0.58}, {"member": "TiSi(210)", "rev-vdW-DF2": 0.17, "r²SCAN+rVV10": 0.21, "optB88-vdW": 0.15, "RPBE": 0.2}, {"member": "Ti₅Si₃(0001)", "note": "cyclo[CH2CH2CH2CH2CH]* has no spin in r²SCAN+rVV10, which would make the slab a stronger magnet. Its energy includes rev-vdW-DF2's change with spin less the clean slab's, of -0.03 eV. cyclo[CH2CH2CH2CH2CH]* had the program's warning on its electronic state: changed order, unconfirmed state. cyclo[CH2CH2CH2CHCH]* has no spin in r²SCAN+rVV10, which would make the slab a stronger magnet. Its energy includes rev-vdW-DF2's change with spin less the clean slab's, of -0.02 eV. cyclo[CH2CH2CH2CHCH]* had the program's warning on its electronic state: unconfirmed state. H* has no spin in r²SCAN+rVV10, which would make the slab a stronger magnet. Its energy includes rev-vdW-DF2's change with spin less the clean slab's, of -0.03 eV. H* had the program's warning on its electronic state: changed order, unconfirmed state.", "rev-vdW-DF2": -0.69, "r²SCAN+rVV10": -0.75, "optB88-vdW": -0.69, "RPBE": -0.56}, {"member": "W(110)", "rev-vdW-DF2": -0.72, "r²SCAN+rVV10": -0.84, "optB88-vdW": -0.68, "RPBE": -0.68}, {"member": "ZrSi₂(021)", "rev-vdW-DF2": 0.07, "r²SCAN+rVV10": 0.0, "optB88-vdW": 0.13, "RPBE": 0.26}, {"member": "hexagonal MoSi₂(10-11)", "rev-vdW-DF2": -0.23, "r²SCAN+rVV10": -0.34, "optB88-vdW": -0.19, "RPBE": -0.11}, {"member": "tetragonal MoSi₂(110)", "rev-vdW-DF2": -0.02, "r²SCAN+rVV10": -0.04, "optB88-vdW": 0.08, "RPBE": 0.33}, {"member": "tetragonal MoSi₂(112)", "rev-vdW-DF2": 0.17, "r²SCAN+rVV10": 0.1, "optB88-vdW": 0.18, "RPBE": 0.35}, {"member": "β-Mo₂N(001)", "rev-vdW-DF2": -0.41, "r²SCAN+rVV10": -0.37, "optB88-vdW": -0.29, "RPBE": -0.1}, {"member": "γ-TiAl(110)", "rev-vdW-DF2": -0.14, "r²SCAN+rVV10": -0.19, "optB88-vdW": -0.11, "RPBE": -0.09}, {"member": "δ-Ni₂Si(100)", "rev-vdW-DF2": -0.32, "r²SCAN+rVV10": -0.29, "optB88-vdW": -0.33, "RPBE": -0.32}, {"member": "ε-TaN(10-11)", "rev-vdW-DF2": -0.78, "r²SCAN+rVV10": -0.84, "optB88-vdW": -0.73, "RPBE": -0.55}, {"member": "η₂-CuAl(001)", "rev-vdW-DF2": 0.16, "r²SCAN+rVV10": 0.29, "optB88-vdW": 0.06, "RPBE": 0.28}, {"member": "θ-CuAl₂(001)", "rev-vdW-DF2": 0.13, "r²SCAN+rVV10": 0.02, "optB88-vdW": 0.08, "RPBE": 0.31}, {"member": "θ-CuAl₂(101)", "rev-vdW-DF2": 0.57, "r²SCAN+rVV10": 0.59, "optB88-vdW": 0.57, "RPBE": 0.4}], "agreement": {"margin": 0.05, "all methods but RPBE": {"on_each_member's_sign": {"agree": 53, "disagree": 1, "too_close_to_tell": 9}, "on_each_pair's_order": {"agree": 1669, "disagree": 56, "too_close_to_tell": 228}}, "all methods": {"on_each_member's_sign": {"agree": 52, "disagree": 3, "too_close_to_tell": 8}, "on_each_pair's_order": {"agree": 1585, "disagree": 116, "too_close_to_tell": 252}}, "r²SCAN+rVV10 against rev-vdW-DF2": {"on_each_member's_sign": {"agree": 55, "disagree": 1, "too_close_to_tell": 7}, "on_each_pair's_order": {"agree": 1732, "disagree": 20, "too_close_to_tell": 201}, "mean_difference": -0.047, "mean_absolute_difference_as_percent_of_the_mean_size": 20.4, "mean_absolute_difference_in_changes_between_members_as_percent_of_their_mean_size": 19.5}, "optB88-vdW against rev-vdW-DF2": {"on_each_member's_sign": {"agree": 55, "disagree": 0, "too_close_to_tell": 8}, "on_each_pair's_order": {"agree": 1743, "disagree": 4, "too_close_to_tell": 206}, "mean_difference": 0.024, "mean_absolute_difference_as_percent_of_the_mean_size": 12.9, "mean_absolute_difference_in_changes_between_members_as_percent_of_their_mean_size": 13.5}, "RPBE against rev-vdW-DF2": {"on_each_member's_sign": {"agree": 56, "disagree": 1, "too_close_to_tell": 6}, "on_each_pair's_order": {"agree": 1672, "disagree": 40, "too_close_to_tell": 241}, "mean_difference": 0.118, "mean_absolute_difference_as_percent_of_the_mean_size": 33.1, "mean_absolute_difference_in_changes_between_members_as_percent_of_their_mean_size": 24.0}}}, {"quantity": "the barrier, as the rise from the reactants to the highest of them, the top and the products, in eV", "methods_and_checks": ["Plane-wave PAW DFT. rev-vdW-DF2 made the structures and vibrations, from starts that learned potentials proposed, and r²SCAN+rVV10, optB88-vdW and RPBE are single points on those structures. optB88-vdW is close kin to rev-vdW-DF2, so their agreement shows little, and RPBE has no dispersion, so it binds large fragments too weakly. A star marks what is adsorbed. Each fragment is alone in its cell on a clean face, where a film that grows is crowded and rough. Energies are electronic, with no zero-point energy unless they say so. Against 15 barriers of small molecules on Ru, Rh, Ir and NiAl, derived from measurements (three are those of functionals that match molecular beams, one of them RPBE), the mean absolute error was 0.41 eV (46% of the mean size) in rev-vdW-DF2, 0.50 (55%) in r²SCAN+rVV10, 0.35 (39%) in optB88-vdW and 0.16 (18%) in RPBE. On average rev-vdW-DF2 put the 7 from the gas 0.56 eV (77%) too low, the 5 splittings on the surface 0.29 eV (31%) too low and the 3 recombinations 0.28 eV (22%) too high. In rev-vdW-DF2, 29 differences between them of over 0.2 eV (0.87 on average) were 58% off, and 86% had the right sign. So rev-vdW-DF2 missed our pass mark (0.2 eV and 25%, with differences under 50% off and 85% right in sign). RPBE met it. Trends between faces are barely tested. No measured case had a halogen, a precursor or a large ligand, or was on Mo or a silicide."], "members": [{"member": "Al₃Sc(111)", "rev-vdW-DF2": 0.64, "r²SCAN+rVV10": 0.72, "optB88-vdW": 0.64, "RPBE": 0.69}, {"member": "Al₃Ta(110)", "rev-vdW-DF2": 1.04, "r²SCAN+rVV10": 1.1, "optB88-vdW": 1.03, "RPBE": 1.04}, {"member": "Al₃Ti(110)", "rev-vdW-DF2": 1.03, "r²SCAN+rVV10": 1.07, "optB88-vdW": 1.11, "RPBE": 1.23}, {"member": "C49-TiSi₂(021)", "rev-vdW-DF2": 1.45, "r²SCAN+rVV10": 1.56, "optB88-vdW": 1.49, "RPBE": 1.65}, {"member": "C54-TiSi₂(111)", "rev-vdW-DF2": 1.22, "r²SCAN+rVV10": 1.35, "optB88-vdW": 1.23, "RPBE": 1.31}, {"member": "C54-TiSi₂(131)", "rev-vdW-DF2": 0.69, "r²SCAN+rVV10": 0.8, "optB88-vdW": 0.67, "RPBE": 0.55}, {"member": "Co(0001)", "rev-vdW-DF2": 0.13, "r²SCAN+rVV10": 0.15, "optB88-vdW": 0.17, "RPBE": 0.22}, {"member": "CoAl(110)", "rev-vdW-DF2": 0.03, "r²SCAN+rVV10": 0.04, "optB88-vdW": 0.06, "RPBE": 0.07}, {"member": "CoSi(100)", "rev-vdW-DF2": 0.52, "r²SCAN+rVV10": 0.59, "optB88-vdW": 0.66, "RPBE": 0.59}, {"member": "CoSi₂(110)", "rev-vdW-DF2": 0.64, "r²SCAN+rVV10": 0.55, "optB88-vdW": 0.78, "RPBE": 0.66}, {"member": "CoSi₂(111)", "rev-vdW-DF2": 1.07, "r²SCAN+rVV10": 1.08, "optB88-vdW": 1.15, "RPBE": 1.18}, {"member": "CsCl-type RuSi(110)", "rev-vdW-DF2": 0.57, "r²SCAN+rVV10": 0.59, "optB88-vdW": 0.8, "RPBE": 0.79}, {"member": "Cu(111)", "rev-vdW-DF2": 0.55, "r²SCAN+rVV10": 0.46, "optB88-vdW": 0.65, "RPBE": 0.68}, {"member": "D0₂₃-ZrAl₃(110)", "rev-vdW-DF2": 0.98, "r²SCAN+rVV10": 1.01, "optB88-vdW": 1.06, "RPBE": 1.1}, {"member": "HfN(100)", "rev-vdW-DF2": 0.98, "r²SCAN+rVV10": 1.07, "optB88-vdW": 0.97, "RPBE": 1.1}, {"member": "HfSi(210)", "rev-vdW-DF2": 0.37, "r²SCAN+rVV10": 0.46, "optB88-vdW": 0.34, "RPBE": 0.44}, {"member": "Ir(100)", "rev-vdW-DF2": 0.21, "r²SCAN+rVV10": 0.18, "optB88-vdW": 0.27, "RPBE": 0.32}, {"member": "Ir(111)", "rev-vdW-DF2": 0.32, "r²SCAN+rVV10": 0.27, "optB88-vdW": 0.4, "RPBE": 0.38}, {"member": "Ir(211)", "rev-vdW-DF2": 0.02, "r²SCAN+rVV10": 0.02, "optB88-vdW": 0.04, "RPBE": 0.04}, {"member": "IrAl(110)", "rev-vdW-DF2": 0.46, "r²SCAN+rVV10": 0.4, "optB88-vdW": 0.58, "RPBE": 0.67}, {"member": "IrSi(011)", "rev-vdW-DF2": 0.97, "r²SCAN+rVV10": 1.01, "optB88-vdW": 1.05, "RPBE": 1.04}, {"member": "MnP-type RhSi(011)", "rev-vdW-DF2": 1.17, "r²SCAN+rVV10": 1.26, "optB88-vdW": 1.25, "RPBE": 1.24}, {"member": "Mo(110)", "rev-vdW-DF2": 0.2, "r²SCAN+rVV10": 0.23, "optB88-vdW": 0.25, "RPBE": 0.3}, {"member": "Mo(111)", "rev-vdW-DF2": 0.28, "r²SCAN+rVV10": 0.3, "optB88-vdW": 0.32, "RPBE": 0.33}, {"member": "Mo(321)", "rev-vdW-DF2": 0.15, "r²SCAN+rVV10": 0.15, "optB88-vdW": 0.18, "RPBE": 0.25}, {"member": "Mo₃Si(110)", "rev-vdW-DF2": 1.11, "r²SCAN+rVV10": 1.19, "optB88-vdW": 1.19, "RPBE": 1.21}, {"member": "Mo₅Si₃(110)", "rev-vdW-DF2": 0.95, "r²SCAN+rVV10": 0.99, "optB88-vdW": 1.04, "RPBE": 1.27}, {"member": "NbSi₂(10-12)", "rev-vdW-DF2": 1.12, "r²SCAN+rVV10": 1.15, "optB88-vdW": 1.16, "RPBE": 1.23}, {"member": "Ni(111)", "rev-vdW-DF2": 0.11, "r²SCAN+rVV10": 0.15, "optB88-vdW": 0.15, "RPBE": 0.2}, {"member": "NiAl(100)", "rev-vdW-DF2": 0.92, "r²SCAN+rVV10": 0.99, "optB88-vdW": 0.91, "RPBE": 0.99}, {"member": "NiAl(110)", "rev-vdW-DF2": 0.59, "r²SCAN+rVV10": 0.49, "optB88-vdW": 0.72, "RPBE": 0.62}, {"member": "NiSi(010)", "rev-vdW-DF2": 1.03, "r²SCAN+rVV10": 1.07, "optB88-vdW": 1.05, "RPBE": 1.1}, {"member": "NiSi(111)", "rev-vdW-DF2": 1.3, "r²SCAN+rVV10": 1.36, "optB88-vdW": 1.32, "RPBE": 1.47}, {"member": "NiSi₂(111)", "rev-vdW-DF2": 1.52, "r²SCAN+rVV10": 1.64, "optB88-vdW": 1.52, "RPBE": 1.52}, {"member": "Ni₂Al₃(10-11)", "rev-vdW-DF2": 1.07, "r²SCAN+rVV10": 1.16, "optB88-vdW": 1.06, "RPBE": 1.09}, {"member": "Pt(111)", "rev-vdW-DF2": 0.49, "r²SCAN+rVV10": 0.44, "optB88-vdW": 0.6, "RPBE": 0.62}, {"member": "PtSi(011)", "rev-vdW-DF2": 1.2, "r²SCAN+rVV10": 1.23, "optB88-vdW": 1.23, "RPBE": 1.19}, {"member": "Rh(100)", "rev-vdW-DF2": 0.19, "r²SCAN+rVV10": 0.17, "optB88-vdW": 0.27, "RPBE": 0.3}, {"member": "Rh(111)", "note": "The saddle's mode hardly changes the reacting C–H distance, so it's mainly another motion, such as a turn, a slide or an approach to the slab.", "rev-vdW-DF2": 0.24, "r²SCAN+rVV10": 0.22, "optB88-vdW": 0.28, "RPBE": 0.28}, {"member": "Rh(211)", "rev-vdW-DF2": 0.05, "r²SCAN+rVV10": 0.05, "optB88-vdW": 0.07, "RPBE": 0.08}, {"member": "RhAl(110)", "rev-vdW-DF2": 0.37, "r²SCAN+rVV10": 0.32, "optB88-vdW": 0.46, "RPBE": 0.39}, {"member": "Ru(0001)", "rev-vdW-DF2": 0.09, "r²SCAN+rVV10": 0.08, "optB88-vdW": 0.13, "RPBE": 0.15}, {"member": "Ru(10-11)", "rev-vdW-DF2": 0.11, "r²SCAN+rVV10": 0.13, "optB88-vdW": 0.12, "RPBE": 0.11}, {"member": "Ru(10-15)", "rev-vdW-DF2": 0.07, "r²SCAN+rVV10": 0.07, "optB88-vdW": 0.09, "RPBE": 0.1}, {"member": "RuAl(100)", "rev-vdW-DF2": 1.05, "r²SCAN+rVV10": 1.14, "optB88-vdW": 1.04, "RPBE": 1.1}, {"member": "RuAl(110)", "rev-vdW-DF2": 0.07, "r²SCAN+rVV10": 0.07, "optB88-vdW": 0.09, "RPBE": 0.1}, {"member": "ScSi(010)", "rev-vdW-DF2": 0.73, "r²SCAN+rVV10": 0.81, "optB88-vdW": 0.71, "RPBE": 0.69}, {"member": "TaSi₂(10-12)", "rev-vdW-DF2": 1.06, "r²SCAN+rVV10": 1.09, "optB88-vdW": 1.11, "RPBE": 1.17}, {"member": "TiN(100)", "rev-vdW-DF2": 1.06, "r²SCAN+rVV10": 1.18, "optB88-vdW": 1.08, "RPBE": 1.07}, {"member": "TiSi(210)", "rev-vdW-DF2": 0.52, "r²SCAN+rVV10": 0.59, "optB88-vdW": 0.55, "RPBE": 0.65}, {"member": "Ti₅Si₃(0001)", "note": "cyclo[CH2CH2CH2CH2CH]* has no spin in r²SCAN+rVV10, which would make the slab a stronger magnet. Its energy includes rev-vdW-DF2's change with spin less the clean slab's, of -0.03 eV. cyclo[CH2CH2CH2CH2CH]* had the program's warning on its electronic state: changed order, unconfirmed state. cyclo[CH2CH2CH2CHCH]* has no spin in r²SCAN+rVV10, which would make the slab a stronger magnet. Its energy includes rev-vdW-DF2's change with spin less the clean slab's, of -0.02 eV. cyclo[CH2CH2CH2CHCH]* had the program's warning on its electronic state: unconfirmed state. H* has no spin in r²SCAN+rVV10, which would make the slab a stronger magnet. Its energy includes rev-vdW-DF2's change with spin less the clean slab's, of -0.03 eV. H* had the program's warning on its electronic state: changed order, unconfirmed state. The top has no spin in r²SCAN+rVV10, which would make the slab a stronger magnet. Its energy includes rev-vdW-DF2's change with spin less the clean slab's, of -0.02 eV. The top had the program's warning on its electronic state: unconfirmed state.", "rev-vdW-DF2": 0.86, "r²SCAN+rVV10": 0.9, "optB88-vdW": 0.91, "RPBE": 0.98}, {"member": "W(110)", "rev-vdW-DF2": 0.19, "r²SCAN+rVV10": 0.22, "optB88-vdW": 0.22, "RPBE": 0.26}, {"member": "ZrSi₂(021)", "rev-vdW-DF2": 1.42, "r²SCAN+rVV10": 1.53, "optB88-vdW": 1.46, "RPBE": 1.64}, {"member": "hexagonal MoSi₂(10-11)", "rev-vdW-DF2": 1.33, "r²SCAN+rVV10": 1.4, "optB88-vdW": 1.42, "RPBE": 1.62}, {"member": "tetragonal MoSi₂(110)", "note": "On the lowest proposed path DFT couldn't converge this step's saddle, so the barrier is only an estimate, which may be too high or too low.", "rev-vdW-DF2": 0.5, "r²SCAN+rVV10": 0.57, "optB88-vdW": 0.61, "RPBE": 0.65}, {"member": "tetragonal MoSi₂(112)", "rev-vdW-DF2": 1.63, "r²SCAN+rVV10": 1.77, "optB88-vdW": 1.69, "RPBE": 1.82}, {"member": "β-Mo₂N(001)", "rev-vdW-DF2": 0.38, "r²SCAN+rVV10": 0.47, "optB88-vdW": 0.49, "RPBE": 0.65}, {"member": "γ-TiAl(110)", "rev-vdW-DF2": 0.82, "r²SCAN+rVV10": 0.83, "optB88-vdW": 0.88, "RPBE": 0.99}, {"member": "δ-Ni₂Si(100)", "rev-vdW-DF2": 0.06, "r²SCAN+rVV10": 0.07, "optB88-vdW": 0.1, "RPBE": 0.09}, {"member": "ε-TaN(10-11)", "rev-vdW-DF2": 0.33, "r²SCAN+rVV10": 0.4, "optB88-vdW": 0.3, "RPBE": 0.19}, {"member": "η₂-CuAl(001)", "rev-vdW-DF2": 1.12, "r²SCAN+rVV10": 1.19, "optB88-vdW": 1.11, "RPBE": 1.14}, {"member": "θ-CuAl₂(001)", "rev-vdW-DF2": 1.0, "r²SCAN+rVV10": 1.07, "optB88-vdW": 1.0, "RPBE": 1.1}, {"member": "θ-CuAl₂(101)", "rev-vdW-DF2": 1.07, "r²SCAN+rVV10": 1.19, "optB88-vdW": 1.12, "RPBE": 1.07}], "agreement": {"margin": 0.05, "all methods but RPBE": {"on_each_member's_sign": {"agree": 60, "disagree": 0, "too_close_to_tell": 3}, "on_each_pair's_order": {"agree": 1693, "disagree": 25, "too_close_to_tell": 235}}, "all methods": {"on_each_member's_sign": {"agree": 60, "disagree": 0, "too_close_to_tell": 3}, "on_each_pair's_order": {"agree": 1625, "disagree": 71, "too_close_to_tell": 257}}, "r²SCAN+rVV10 against rev-vdW-DF2": {"on_each_member's_sign": {"agree": 60, "disagree": 0, "too_close_to_tell": 3}, "on_each_pair's_order": {"agree": 1742, "disagree": 5, "too_close_to_tell": 206}, "mean_difference": 0.0379, "mean_absolute_difference_as_percent_of_the_mean_size": 8.1, "mean_absolute_difference_in_changes_between_members_as_percent_of_their_mean_size": 12.2}, "optB88-vdW against rev-vdW-DF2": {"on_each_member's_sign": {"agree": 60, "disagree": 0, "too_close_to_tell": 3}, "on_each_pair's_order": {"agree": 1741, "disagree": 4, "too_close_to_tell": 208}, "mean_difference": 0.0475, "mean_absolute_difference_as_percent_of_the_mean_size": 7.6, "mean_absolute_difference_in_changes_between_members_as_percent_of_their_mean_size": 10.3}, "RPBE against rev-vdW-DF2": {"on_each_member's_sign": {"agree": 60, "disagree": 0, "too_close_to_tell": 3}, "on_each_pair's_order": {"agree": 1673, "disagree": 36, "too_close_to_tell": 244}, "mean_difference": 0.0849, "mean_absolute_difference_as_percent_of_the_mean_size": 13.8, "mean_absolute_difference_in_changes_between_members_as_percent_of_their_mean_size": 18.0}}}]}